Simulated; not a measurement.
{"formula": "La2Au4Ge3Bi", "space_group": "P-4m2", "property": "optical response and colour of a metal", "method": {"name": "r²SCAN", "program": "dft", "known_error": "In our tests on 21 metals, its reflectance near 633 nm missed the measured one by 4 percentage points in the median, but by 19 to 28 in copper, TiN and AuAl₂, and in an earlier test by 38 in VN."}, "notes": ["The spectrum is that of independent particles, without local fields or spin–orbit coupling. The free electrons' damping isn't calculated, but taken as 0.1 eV. The transitions between bands are smeared by 0.1 eV, and their lifetimes, which would smooth peaks and dips, are left out.", "A reflectance is a flat surface's at normal incidence, and the colour is that of its mirror reflection in daylight. They and ε are means over polarisations. The film is free-standing and has that mean ε, and the sunlight is AM1.5G. The sphere is far smaller than the wavelength, and a value for a range is a mean over photon energy.", "r²SCAN puts the filled d bands of Au too high, so any transitions from them begin too low, in a true metal by some tenths of an eV. r²SCAN misplaces the f levels of La, so the transitions from or to them are unreliable.", "The lowest plasmon is taken as the first energy at which ε₁ rises through zero with an ε₂ under 2, or under 5 if that zero is sharp. The strongest peak of energy loss can lie far higher. Over 8 eV ε₁ often grazes zero, so the plasmon can be many eV wide, and another zero could have counted. Its energy hasn't been tested against measurement."], "structure": {"cell": {"a": 4.494, "c": 11.216}, "sites": [["La", "2g", 0, 0.5, 0.2248], ["Au", "1a", 0, 0, 0], ["Au", "1b", 0.5, 0.5, 0], ["Au", "2g", 0, 0.5, 0.6562], ["Ge", "1c", 0.5, 0.5, 0.5], ["Ge", "2g", 0, 0.5, 0.8764], ["Bi", "1d", 0, 0, 0.5]], "relaxed_in": "r²SCAN", "starting_structure": "a calculated one from the Alexandria database"}, "values": {"unscreened_plasma_energy_of_free_electrons_eV": 3.43, "least_unscreened_plasma_energy_over_polarisations_eV": 2.42, "polarisation_of_plasmon_and_onset": "across c", "lowest_plasmon_eV": 12.32, "interband_onset_eV": null, "reflectance_percent": {"450 nm": 55, "550 nm": 55, "633 nm": 57, "650 nm": 57}, "permittivity_at_633_nm": {"ε1": -1.8, "ε2": 23}, "interband_ε2": {"0.5 eV": 56, "0.75 eV": 48, "1 eV": 35, "1.25 eV": 32, "1.5 eV": 27, "2 eV": 22, "3 eV": 14, "5 eV": 7.5}, "plasmonic_quality_−ε1/ε2_at_633_nm": 0.08, "colour_CIELAB": {"L*": 79, "a*": 1, "b*": 1, "C*": 1}, "sunlight_absorbed_by_an_opaque_piece_percent": 41, "daylight_through_a_10_nm_film_percent": 22, "width_of_hyperbolic_range_eV": 0.0, "absorption_of_a_small_sphere_in_water_um2_per_um3": {"400 to 700 nm": 15, "700 to 1350 nm": 4.7}, "mean_interband_ε2_from_800_to_2500_nm": 38}, "ground_state": {"method": "r²SCAN", "program": "dft", "energy_above_hull_meV_per_atom": 55, "magnetic_order": "none"}, "notes_on_the_results": {"notes": ["The free electrons' plasma energy is 3.43 eV (3.8 across c and 2.4 along c). The plasmon is given for light polarised across c, where the crystal conducts best. With the transitions between bands, the lowest plasmon lies at 12.32 eV, where that polarisation's ε₁ rises through zero and ε₂, with the free electrons' part, is 1.0.", "For light polarised across c, the ε₂ of the transitions between bands is already over 1 at 0.3 eV, the lowest energy that is looked at, so no onset is given. A clear window, in which it stays under 1 just above the plasmon, is looked for only where the plasmon lies under 5 eV.", "At 633 nm, by axis, ε is −2.8 + 23i across c and 0.34 + 22i along c. Depending on the polarisation, it reflects 58% across c and 55% along c, a contrast of 3 points.", "The absorption of a small sphere of it in water has no strong, clear peak between 0.5 and 5 eV, but rises to 66 μm² per μm³ by 5 eV. The sphere's plasmon needs ε₁ near −3.5 and a small ε₂.", "From 0.64 eV to 2.57 eV, ε₁ is negative for one polarisation and positive for another, and that is the widest of several such stretches. But to count as hyperbolic it has to be larger in size than ε₂ in both, and no such range is 0.05 eV wide. Within that stretch it comes nearest at 1.04 eV, where ε is −14 + 37i across c and 23 + 32i along c."]}, "run_times": {"this_property": ["r²SCAN single point with independent-particle optics (10 atoms, 256 k-points, 128-point k-mesh for the optics, 166 bands, k·p interpolation between the k-points): 2.7 min on 4 vCPUs (AMD EPYC)."]}}